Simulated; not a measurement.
{"formula": "Sr2MnTaO6", "space_group": "C2/m", "property": "effective masses", "method": {"name": "r²SCAN+U without spin–orbit coupling or phonons, as the bare bands' conductivity masses, averaged over each edge's carriers at 300 K", "program": "The DFT code and BoltzTraP2 26.3.1", "known_error": "We have no test on magnets, whose masses depend strongly on the functional and the U."}, "notes": ["A carrier's mass is the harmonic mean over directions.", "The distance to the next band is the least at one k-point, among the states within 0.1 eV of the edge.", "The masses are averaged over magnetic domains.", "The moments are held in their order, which a real crystal may have lost at 300 K. Another order, even of nearly the same energy, can halve or double a heavy mass.", "These masses can depend strongly on the U, and with the same U two codes differed by a quarter in one of our tests. Real carriers in such a crystal may hop as small polarons, which are left out.", "The remaining notes are on the crystal's structure and ground state.", "In our tests on oxides, the gap in r²SCAN with a U missed measured ones by 0.5 eV on average, and was about as often too wide as too narrow.", "r²SCAN+U can choose the wrong magnetic order, or give one to a crystal that really has none."], "caution": "Some of these results are doubtful; see the notes after them.", "values": {"electron_mass_mₑ": 1.0, "electron_masses_by_direction_mₑ": {"along b": 0.7, "at 2° from [101]": 0.72, "at 2° from [10−1]": 5.1}, "electron_density_of_states_mass_mₑ": 1.7, "effective_density_of_conduction_states_at_300_K_per_cm3": 5.7e+19, "distance_to_the_next_conduction_band_of_its_spin_eV": 0.55, "hole_mass_mₑ": 1.4, "hole_masses_by_direction_mₑ": {"at 7° from [101]": 1.1, "along b": 1.2, "at 6° from [10−1]": 3.0}, "hole_density_of_states_mass_mₑ": 2.2, "effective_density_of_valence_states_at_300_K_per_cm3": 8.4e+19, "distance_to_the_next_valence_band_of_its_spin_eV": 0.4}, "structure": {"cell": {"a": 9.771, "b": 5.587, "c": 9.737, "beta": 109.57}, "sites": [["Sr", "4i", 0.1171, 0, 0.3703], ["Sr", "4i", 0.3656, 0, 0.1171], ["Mn", "2a", 0, 0, 0], ["Mn", "2d", 0, 0.5, 0.5], ["Ta", "4i", 0.2579, 0, 0.7452], ["O", "4i", 0.124, 0, 0.8518], ["O", "4i", 0.4175, 0, 0.6521], ["O", "8j", 0.1255, 0.2456, 0.1173], ["O", "8j", 0.1509, 0.2442, 0.6101]], "relaxed_in": "r²SCAN+U (U = 1.7 eV on Mn)", "starting_structure": "a calculated one from the Materials Project"}, "ground_state": {"method": "r²SCAN+U", "program": "dft", "energy_above_hull_meV_per_atom": 0, "magnetic_order": "antiferromagnetic"}, "notes_on_the_results": {"notes": ["The gap of these bands, 1.08 eV, is well under HSE06's, 2.58, but HSE06 can overstate the gaps of such compounds, so either may be the nearer.", "The magnetic cell is twice as large as the crystal's primitive cell. That folds the bands, so the next band can be the same one, brought from another wavevector."]}, "run_times": {"this_property": ["r²SCAN+U single point with band energies, 6 runs (40 atoms, 96 k-points, spin-polarised): from 65 s (bands at 2 k-points) to 5.4 min (bands at 320 k-points) on 16 vCPUs (AMD EPYC), summing to 20 min.", "BoltzTraP2, band interpolation and Boltzmann transport (40 atoms, 6 bands, 531 irreducible k-points): 5 s on 4 vCPUs (Intel Xeon).", "Together these used 5.4 vCPU-hours."]}}